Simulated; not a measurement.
{"formula": "CdCrO4", "space_group": "Cmcm", "property": "Seebeck coefficient against doping and temperature", "of": {"carriers": "holes"}, "method": {"name": "Boltzmann equation at a constant relaxation time, on HSE06's bands with spin–orbit coupling, as our own script fitted them to its levels and r²SCAN's", "program": "The DFT code and BoltzTraP2 26.3.1", "known_error": "In our only tests with gaps over 1 eV in r²SCAN, on three oxides and TiCoSb, whose gaps reach 2.2 eV, it fell short of all 14 measured coefficients, typically by a third."}, "notes": ["BoltzTraP2 interpolated the bands from 109 k-points that symmetry leaves distinct, and misses further points near the edges by about 2 meV.", "Each mass is that of one parabolic band with as many holes and the same conductivity or Seebeck coefficient.", "The values without an axis are for grains of all orientations side by side.", "While one sign of carrier conducts, the coefficient depends on how the relaxation time changes with energy, and not on its length. The second set of values has scattering in proportion to the density of states, which in doped crystals missed measurements by more, nearly always falling short, and sometimes had the wrong sign.", "Doping only moves the Fermi level in the static crystal's bands, which is crude at 10²¹ per cm³. Phonon drag and polarons are left out, and whether the crystal can be so doped or so heated isn't calculated.", "The remaining notes are on the crystal's structure and ground state.", "The gap in r²SCAN is typically 20 to 30% too narrow, by our tests."], "values": {"net_doping_per_cm3": [1e+18, 1e+19, 1e+20, 1e+21], "seebeck_coefficient_microvolt_per_K": {"300 K": [537, 341, 160, 71], "600 K": [658, 460, 271, 137], "900 K": [745, 547, 353, 187]}, "seebeck_coefficient_with_scattering_by_density_of_states_microvolt_per_K": {"300 K": [476, 281, 106, -12], "600 K": [569, 372, 180, 28], "900 K": [636, 438, 244, 73]}, "seebeck_coefficient_by_axis_microvolt_per_K": {"a": {"300 K": [533, 336, 152, 35], "600 K": [630, 432, 241, 104], "900 K": [720, 523, 330, 177]}, "b": {"300 K": [534, 338, 160, 86], "600 K": [666, 468, 281, 146], "900 K": [750, 552, 358, 186]}, "c": {"300 K": [545, 349, 170, 82], "600 K": [675, 478, 289, 148], "900 K": [758, 560, 365, 192]}}, "conductivity_over_relaxation_time_1e18_per_ohm_m_s": {"300 K": [0.019, 0.19, 1.8, 13], "600 K": [0.015, 0.15, 1.5, 11], "900 K": [0.012, 0.12, 1.1, 9.7]}, "conductivity_over_relaxation_time_by_axis_1e18_per_ohm_m_s": {"a": {"300 K": [0.02, 0.2, 1.9, 9.5], "600 K": [0.015, 0.15, 1.4, 8.2], "900 K": [0.0099, 0.099, 0.95, 7.1]}, "b": {"300 K": [0.017, 0.17, 1.6, 13], "600 K": [0.014, 0.14, 1.4, 12], "900 K": [0.012, 0.12, 1.1, 9.9]}, "c": {"300 K": [0.018, 0.18, 1.8, 16], "600 K": [0.017, 0.17, 1.6, 14], "900 K": [0.014, 0.14, 1.4, 12]}}, "fermi_level_below_the_valence_band_top_eV": {"300 K": [-0.1, -0.04, 0.04, 0.19], "600 K": [-0.26, -0.14, -0.01, 0.16], "900 K": [-0.46, -0.28, -0.1, 0.11]}, "conductivity_mass_in_electron_masses": {"300 K": [1.5, 1.5, 1.6, 2.2], "600 K": [1.9, 1.9, 1.9, 2.5], "900 K": [2.4, 2.4, 2.5, 2.9]}, "seebeck_mass_in_electron_masses": {"300 K": [1.4, 1.4, 1.5, 2.5], "600 K": [1.8, 1.8, 1.9, 2.7], "900 K": [2.3, 2.3, 2.4, 2.9]}, "highest_power_factor_over_relaxation_time_1e10_W_per_m_K2_s": {"300 K": 6.4, "600 K": 21, "900 K": 34}, "doping_at_that_power_factor_per_cm3": {"300 K": 1e+21, "600 K": 1e+21, "900 K": 1e+21}, "seebeck_coefficient_at_that_power_factor_microvolt_per_K": {"300 K": 71, "600 K": 137, "900 K": 187}, "with_a_coefficient_of_at_least_100_microvolt_per_K": {"highest_power_factor_over_relaxation_time_1e10_W_per_m_K2_s": {"300 K": 4.7}, "doping_at_that_power_factor_per_cm3": {"300 K": 2e+20}, "seebeck_coefficient_at_that_power_factor_microvolt_per_K": {"300 K": 127}}, "gap_of_these_bands_eV": 3.54}, "structure": {"cell": {"a": 5.678, "b": 8.697, "c": 6.963}, "sites": [["Cd", "4a", 0, 0, 0], ["Cr", "4c", 0, 0.361, 0.25], ["O", "8f", 0, 0.2555, 0.0596], ["O", "8g", 0.2424, 0.4709, 0.25]], "relaxed_in": "r²SCAN", "starting_structure": "a calculated one from the Materials Project"}, "ground_state": {"method": "r²SCAN", "program": "dft", "energy_above_hull_meV_per_atom": 0, "magnetic_order": "none"}, "notes_on_the_results": {"notes": ["The bands are r²SCAN's, corrected by a fit to HSE06's own levels at 40 k-points. Near the edges the fit misses a point that is left out of it by about 2 meV, on average.", "The bands have a gap of 3.54 eV, against a gap of 2.45 eV in r²SCAN with spin–orbit coupling.", "Within 0.3 eV of their top, the valence bands have maxima at the zone-boundary point k = (0, 1, 0) (one valley) and at the zone-boundary point k = (0, 1, 0) (one valley, 0.20 eV lower). Here k is in the reciprocal axes of the conventional cell. Valleys with a barrier of under 15 meV between them count as one.", "The highest power factor is sought among the dopings of 10¹⁷ to 10²¹ per cm³ that give the coefficient the carriers' own sign, and leave the Fermi level within 0.5 eV of the gap. At 300, 600 and 900 K it is still rising at one of those limits. At 300 K its coefficient is under 100 μV/K in size, so the carriers' own conduction of heat would leave a poor thermoelectric."]}, "run_times": {"this_property": ["r²SCAN+SOC single point with band energies, 3 runs (12 atoms, 48 k-points): from 8 s (bands at 10 k-points) to 23 s (bands at 85 k-points) on 16 vCPUs (AMD EPYC), summing to 48 s.", "Gaussian-process model of a hybrid's correction to the bands, 3 runs: 1 to 2 s each on 4 vCPUs (Intel Xeon), summing to 4 s.", "HSE06+SOC single point with band energies, 2 runs (12 atoms, 24 k-points, light settings): 71 s (bands at 18 k-points) and 73 s (bands at 12 k-points) on 16 vCPUs (AMD EPYC).", "BoltzTraP2, band interpolation and Boltzmann transport (12 atoms, 10 bands, 109 irreducible k-points): 5 s on 4 vCPUs (Intel Xeon).", "BoltzTraP2, band interpolation and search for valleys (12 atoms, 10 bands, 109 irreducible k-points): 2 s on 4 vCPUs (Intel Xeon).", "Together these used 52 vCPU-minutes."]}}